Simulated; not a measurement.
{"formula": "FeCrIrO6", "space_group": "P-31c", "property": "phonon spectrum", "method": {"name": "harmonic phonons by finite displacements in r²SCAN+U", "program": "The DFT code for the forces and phonopy 4.13 for the interpolation, with our own scripts for the force constants and sums", "known_error": "In our tests on crystals that r²SCAN makes magnetic metals, the highest optical frequency at Γ, without any longitudinal shift, was typically 4% from the measured one and at worst 19% (12 crystals), but it gave a stable ferromagnet (hcp Co) a large imaginary mode in two programs."}, "notes": ["The force constants are from frozen waves at 4 distinct wavevectors, on a superlattice that is at least 9 Å across.", "The electrons are smeared by 0.15 eV, which weakens any anomaly that comes from the Fermi surface.", "On a superlattice under 10 Å across the displacements may be off by 5% or more, since it has few of the long waves on which they rest.", "The sums over the modes are given whether or not the crystal survives to each temperature, and leave out anharmonicity, thermal expansion, the electrons' part and the spins' part.", "The forces are those of its calculated ferrimagnetic order at 0 K.", "The k-points can move a metal's low modes far: in our tests a denser mesh raised one by half in one metal, and made a large imaginary one real in another.", "An instability that the Fermi surface causes between the calculated wavevectors could be missed, as could a weak one to a uniform strain.", "The Debye temperature is that of a Debye spectrum with the same mean frequency, and can lie far from the usual one, which rests on the sound waves.", "The dispersion's lines are in the reciprocal axes of the conventional cell, and run from Γ up to the wave that doubles the primitive cell. A point with * is interpolated, which is least sure for the lowest branches, and can make a real mode imaginary. On a superlattice under 10 Å across, a low mode with * can be off by half or more, as one was in our test of HfVGe.", "The values leave out spin–orbit coupling.", "The remaining notes are on the crystal's structure and ground state.", "The magnetic orders were compared without spin–orbit coupling, which is strong on Ir, and can change which is lowest.", "r²SCAN+U can choose the wrong magnetic order, or give one to a crystal that really has none."], "caution": "Some of these results are doubtful; see the notes after them.", "values": {"has_imaginary_modes": false, "highest_frequency_cm-1": 707, "optical_frequencies_at_gamma_cm-1": [106, 106, 138, 162, 162, 181, 187, 207, 207, 210, 218, 218, 227, 227, 236, 309, 309, 323, 323, 324, 333, 333, 360, 362, 362, 392, 431, 471, 471, 477, 485, 493, 493, 497, 497, 512, 515, 515, 527, 556, 586, 586, 589, 589, 592, 592, 618, 618, 633, 694, 702], "frequencies_at_zone_boundary_cm-1": {"A": [68, 68, 68, 68, 99, 99, 190, 190, 190, 190, 190, 190, 223, 223, 223, 223, 229, 229, 310, 310, 310, 310, 338, 338, 352, 352, 352, 352, 416, 416, 478, 478, 478, 478, 485, 485, 510, 510, 510, 510, 510, 510, 584, 584, 584, 584, 609, 609, 609, 609, 611, 611, 697, 697], "M": [93, 100, 109, 115, 125, 136, 147, 148, 153, 181, 189, 192, 200, 220, 221, 228, 260, 263, 280, 295, 297, 302, 303, 312, 334, 344, 347, 370, 411, 415, 474, 482, 485, 489, 491, 497, 499, 502, 508, 509, 511, 527, 555, 581, 591, 593, 598, 600, 604, 626, 636, 652, 684, 703], "L": [109, 109, 112, 112, 125, 125, 152, 152, 164, 164, 175, 175, 216, 216, 241, 241, 245, 245, 290, 290, 292, 292, 322, 322, 333, 333, 356, 356, 413, 413, 472, 472, 491, 491, 495, 495, 501, 501, 506, 506, 522, 522, 568, 568, 590, 590, 593, 593, 617, 617, 645, 645, 695, 695]}, "dispersion_cm-1": {"(ζ, 0, 0)": {"ζ = 0": [0, 0, 0, 106, 106, 138, 162, 162, 181, 187, 207, 207, 210, 218, 218, 227, 227, 236, 309, 309, 323, 323, 324, 333, 333, 360, 362, 362, 392, 431, 471, 471, 477, 485, 493, 493, 497, 497, 512, 515, 515, 527, 556, 586, 586, 589, 589, 592, 592, 618, 618, 633, 694, 702], "ζ = 1/4*": [65, 77, 106, 110, 115, 116, 163, 165, 173, 182, 184, 189, 203, 212, 223, 233, 254, 256, 287, 297, 299, 306, 320, 336, 343, 349, 352, 354, 405, 426, 475, 480, 482, 487, 490, 495, 501, 503, 505, 515, 516, 522, 557, 583, 584, 591, 593, 595, 597, 624, 630, 639, 691, 700], "ζ = 1/2": [93, 100, 109, 115, 125, 136, 147, 148, 153, 181, 189, 192, 200, 220, 221, 228, 260, 263, 280, 295, 297, 302, 303, 312, 334, 344, 347, 370, 411, 415, 474, 482, 485, 489, 491, 497, 499, 502, 508, 509, 511, 527, 555, 581, 591, 593, 598, 600, 604, 626, 636, 652, 684, 703]}, "(ζ, ζ, 0)": {"ζ = 0": [0, 0, 0, 106, 106, 138, 162, 162, 181, 187, 207, 207, 210, 218, 218, 227, 227, 236, 309, 309, 323, 323, 324, 333, 333, 360, 362, 362, 392, 431, 471, 471, 477, 485, 493, 493, 497, 497, 512, 515, 515, 527, 556, 586, 586, 589, 589, 592, 592, 618, 618, 633, 694, 702], "ζ = 1/3*": [110, 110, 117, 119, 119, 132, 150, 157, 157, 170, 170, 182, 213, 213, 213, 246, 251, 251, 288, 288, 298, 304, 318, 318, 332, 332, 360, 360, 409, 413, 473, 473, 488, 488, 494, 494, 494, 494, 505, 508, 517, 517, 568, 568, 585, 600, 600, 605, 617, 617, 647, 647, 691, 705], "ζ = 1/2": [93, 100, 109, 115, 125, 136, 147, 148, 153, 181, 189, 192, 200, 220, 221, 228, 260, 263, 280, 295, 297, 302, 303, 312, 334, 344, 347, 370, 411, 415, 474, 482, 485, 489, 491, 497, 499, 502, 508, 509, 511, 527, 555, 581, 591, 593, 598, 600, 604, 626, 636, 652, 684, 703]}, "(0, 0, ζ)": {"ζ = 0": [0, 0, 0, 106, 106, 138, 162, 162, 181, 187, 207, 207, 210, 218, 218, 227, 227, 236, 309, 309, 323, 323, 324, 333, 333, 360, 362, 362, 392, 431, 471, 471, 477, 485, 493, 493, 497, 497, 512, 515, 515, 527, 556, 586, 586, 589, 589, 592, 592, 618, 618, 633, 694, 702], "ζ = 1/4*": [36, 36, 54, 94, 94, 128, 173, 173, 186, 200, 202, 205, 205, 216, 216, 227, 227, 239, 309, 309, 316, 316, 328, 342, 342, 351, 359, 359, 402, 427, 473, 473, 480, 486, 486, 486, 504, 504, 511, 514, 514, 518, 577, 584, 584, 587, 587, 600, 600, 616, 616, 630, 695, 700], "ζ = 1/2": [68, 68, 68, 68, 99, 99, 190, 190, 190, 190, 190, 190, 223, 223, 223, 223, 229, 229, 310, 310, 310, 310, 338, 338, 352, 352, 352, 352, 416, 416, 478, 478, 478, 478, 485, 485, 510, 510, 510, 510, 510, 510, 584, 584, 584, 584, 609, 609, 609, 609, 611, 611, 697, 697]}}, "density_of_states": {"bin_width_cm-1": 40, "percent_of_modes": [0, 1, 7, 6, 8, 8, 4, 9, 9, 1, 4, 3, 17, 2, 10, 6, 2, 4]}, "mean_frequency_cm-1": 379, "mean_frequency_by_element_cm-1": {"Fe": 201, "Cr": 274, "Ir": 184, "O": 459}, "debye_temperature_of_the_mean_frequency_K": 727, "widest_gap_cm-1": 36, "branch_groups": [{"branches": 18, "range_cm-1": [0, 265], "kinetic_energy_percent": {"Fe": 30, "Ir": 28, "Cr": 21, "O": 20}}, {"branches": 10, "range_cm-1": [280, 370], "kinetic_energy_percent": {"O": 82, "Cr": 10}}, {"branches": 2, "range_cm-1": [392, 431], "kinetic_energy_percent": {"O": 99}}, {"branches": 12, "range_cm-1": [467, 527], "kinetic_energy_percent": {"O": 91}}, {"branches": 10, "range_cm-1": [555, 652], "kinetic_energy_percent": {"O": 94}}, {"branches": 2, "range_cm-1": [684, 707], "kinetic_energy_percent": {"O": 94}}], "zero_point_energy_meV_per_atom": 70.5, "vibrational_free_energy_meV_per_atom": {"50 K": 70, "100 K": 69, "200 K": 62, "298 K": 48, "600 K": -31, "1000 K": -191}, "vibrational_entropy_J_per_K_mol_atoms": {"50 K": 0.8, "100 K": 3.6, "200 K": 10.7, "298 K": 17.2, "600 K": 32.0, "1000 K": 44.1}, "isochoric_heat_capacity_J_per_K_mol_atoms": {"50 K": 2.1, "100 K": 6.6, "200 K": 14.2, "298 K": 18.6, "600 K": 23.0, "1000 K": 24.2}, "isochoric_specific_heat_at_298_K_J_per_g_K": 0.422, "mean_on_site_force_constant_N_per_m": {"Fe": 146, "Cr": 289, "Ir": 630, "O": 219}, "rms_displacement_along_one_axis_at_298_K_Å": {"Fe": 0.071, "Cr": 0.064, "Ir": 0.053, "O": 0.071}, "rms_displacement_along_one_axis_at_0_K_Å": {"Fe": 0.041, "Cr": 0.039, "Ir": 0.026, "O": 0.052}, "rms_displacement_by_axis_at_298_K_Å": {"Fe": {"c": 0.071, "perpendicular to c": 0.071}, "Cr": {"c": 0.065, "perpendicular to c": 0.063}, "Ir": {"c": 0.055, "perpendicular to c": 0.053}, "O": {"c": 0.076, "perpendicular to c": 0.069}}}, "structure": {"cell": {"a": 4.92, "c": 8.798}, "sites": [["Fe", "2b", 0, 0, 0], ["Cr", "2c", "1/3", "2/3", 0.25], ["Ir", "2d", "2/3", "1/3", 0.25], ["O", "12i", 0.0012, 0.3429, 0.6285]], "relaxed_in": "r²SCAN+U (U = 2.5 eV on Fe and 1 eV on Cr)", "starting_structure": "a calculated one from the Alexandria database"}, "ground_state": {"method": "r²SCAN+U", "program": "dft", "energy_above_hull_meV_per_atom": 90, "magnetic_order": "ferrimagnetic"}, "notes_on_the_results": {"notes": ["The zone's boundary is listed only where a wave doubles the cell. The softest mode there has 54% of its kinetic energy on Ir, 22% on O, 12% on Fe and 12% on Cr, and moves the atoms mostly perpendicular to c. Ir moves furthest.", "It's calculated as a metal, without LO–TO splitting, so if the real crystal has a gap, the top of each band of modes may be too low.", "The remaining notes are on the crystal's structure and ground state.", "The Cr ions lie on a symmetry axis and, by a rough count from the net moment, may have their d level partly filled, and no run started from a Jahn–Teller distortion that alternates from ion to ion. So r²SCAN+U could have missed a gap that needs such a distortion, or an order of the orbitals or charges.", "The crystal comes out as a metal with its U, which suits insulators: a U favours moments, and an order of charges or orbitals that would open a gap can be missed.", "Spin–orbit coupling takes the ground state's density of states at the Fermi level from 0.11 to 0.16 per eV per atom."]}, "run_times": {"this_property": ["r²SCAN+U single point, 48 runs (spin-polarised): from 21 s (18 atoms, 384 k-points) to 4.5 min (36 atoms, 192 k-points) on 16 vCPUs, summing to 1.9 h.", "phonopy, phonon spectrum and thermal properties from given force constants (18 atoms): 3 s on 4 vCPUs (Intel Xeon).", "phonopy, phonon density of states from given force constants (18 atoms): 3 s on 4 vCPUs (Intel Xeon).", "phonopy, phonon dispersion from given force constants (18 atoms): 2 s on 4 vCPUs (Intel Xeon).", "Together these used 30 vCPU-hours."]}}